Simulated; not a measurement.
{"formula": "Sr2SiO4", "space_group": "P2_1/c", "property": "infrared spectrum", "method": {"name": "r²SCAN, from the harmonic vibrations at Γ and the Born charges", "program": "dft", "known_error": "In our tests of r²SCAN on 200 measured infrared and Raman lines of 41 crystals, half of the frequencies were within 1.6% and nine in ten within 7%, soft ones worst, but no intensity was compared with a measurement."}, "notes": ["By symmetry, the optical modes are 21Ag + 21Bg, seen in Raman spectra alone; and 20Au + 19Bu, seen in infrared spectra alone.", "The lines are at their harmonic, transverse frequencies. Stability away from Γ wasn't calculated. Only some are described one by one, mostly the strongest. Intensities are areas, averaged over directions and for a mole of the formula as it's written. A relative one has the largest as 100, and is null where symmetry forbids the line. Brackets give the direction of the field that is absorbed. Only the main shares of the kinetic energy are given. A line with no motion named may still stretch bonds.", "The remaining notes are on the crystal's structure and ground state.", "The gap in r²SCAN is typically 20 to 30% too narrow, by our tests."], "caution": "Some of these results are doubtful; see the notes after them.", "structure": {"cell": {"a": 5.673, "b": 7.089, "c": 11.01, "beta": 117.85}, "sites": [["Sr", "4e", 0.0296, 0.0003, 0.3026], ["Sr", "4e", 0.3135, 0.1579, 0.0767], ["Si", "4e", 0.3395, 0.7212, 0.0813], ["O", "4e", 0.155, 0.6774, 0.6412], ["O", "4e", 0.2429, 0.6816, 0.4292], ["O", "4e", 0.2909, 0.0042, 0.5698], ["O", "4e", 0.3459, 0.2308, 0.8221]], "relaxed_in": "r²SCAN", "starting_structure": "a calculated one from the Materials Project"}, "values": {"infrared_active_lines": 39, "strongest_line_cm-1": 902, "its_intensity_km_per_mol": 735, "total_intensity_km_per_mol": 4216, "highest_polar_longitudinal_frequency_cm-1": 1025, "lines": [{"frequency_cm-1": 71, "symmetry": "Bg", "relative_intensity": null, "raman_active": true, "kinetic_energy": "Sr 76%, O 21%"}, {"frequency_cm-1": 113, "symmetry": "Bu (⊥ b)", "relative_intensity": 22, "raman_active": false, "kinetic_energy": "Sr 50%, O 44%"}, {"frequency_cm-1": 204, "symmetry": "Bu (⊥ b)", "relative_intensity": 39, "raman_active": false, "kinetic_energy": "O 50%, Sr 43%"}, {"frequency_cm-1": 207, "symmetry": "Au (∥ b)", "relative_intensity": 25, "raman_active": false, "kinetic_energy": "O 68%, Sr 18%"}, {"frequency_cm-1": 220, "symmetry": "Au (∥ b)", "relative_intensity": 31, "raman_active": false, "kinetic_energy": "O 73%, Sr 18%"}, {"frequency_cm-1": 871, "symmetry": "Bu (⊥ b)", "relative_intensity": 86, "raman_active": false, "kinetic_energy": "O 62%, Si 38%", "motion": "stretches Si–O antisymmetrically"}, {"frequency_cm-1": 902, "symmetry": "Bu (⊥ b)", "relative_intensity": 100, "raman_active": false, "kinetic_energy": "O 56%, Si 44%", "motion": "stretches Si–O antisymmetrically"}, {"frequency_cm-1": 942, "symmetry": "Au (∥ b)", "relative_intensity": 58, "raman_active": false, "kinetic_energy": "O 60%, Si 40%", "motion": "stretches Si–O antisymmetrically"}, {"frequency_cm-1": 951, "symmetry": "Au (∥ b)", "relative_intensity": 51, "raman_active": false, "kinetic_energy": "O 57%, Si 42%", "motion": "stretches Si–O antisymmetrically"}, {"frequency_cm-1": 969, "symmetry": "Bg", "relative_intensity": null, "raman_active": true, "kinetic_energy": "O 54%, Si 46%", "motion": "stretches Si–O antisymmetrically"}], "all_absorbing_lines_cm-1": [73, 85, 96, 113, 118, 136, 136, 145, 145, 159, 171, 171, 184, 190, 204, 207, 213, 220, 226, 231, 258, 360, 362, 370, 406, 488, 489, 498, 503, 517, 521, 836, 837, 871, 892, 902, 942, 951, 964], "their_relative_intensities": [0, 2, 0, 22, 0, 4, 0, 19, 0, 0, 3, 4, 12, 13, 39, 25, 12, 31, 8, 2, 1, 0, 1, 0, 0, 17, 0, 17, 13, 5, 1, 11, 6, 86, 1, 100, 58, 51, 8]}, "ground_state": {"method": "r²SCAN", "program": "dft", "energy_above_hull_meV_per_atom": 0, "magnetic_order": "none"}, "notes_on_the_results": {"notes": ["The second strongest line, at 871 cm⁻¹, is 86% as strong as the strongest, so a small error could make them change places.", "The Born charges, as means over directions and each element's atoms, are 2.51 for Sr, 2.85 for Si and −1.96 for O."]}, "run_times": {"this_property": ["r²SCAN DFPT Γ-point phonons, permittivity and Born charges with their ground state (28 atoms, 24 k-points): 7.5 min on 16 vCPUs (AMD EPYC)."]}}